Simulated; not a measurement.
{"material": "amorphous Tm₀.₇Sr₀.₃O₁.₃₅ on GaN", "family": "amorphous insulators on GaN and silicon carbide", "design": {"channel": "GaN", "host": "Tm", "guest": "Sr", "share": 0.3, "nitrogen": 0}, "what": "one periodic stack of amorphous Tm₀.₇Sr₀.₃O₁.₃₅ and GaN(0001), with two interfaces", "formula": "Ga120Sr13Tm30H18N120O67", "method": "Quenched from the melt with the learned potential PET-MAD, and partly relaxed in r²SCAN (our DFT code) with the channel's inner planes held. The barriers use this stack's line-up, HSE06 edges for the channel, and dielectric-dependent PBE0 edges for the vibrating glass. The channel is two mirrored halves, whose backs are capped with hydrogen and face each other across a gap.", "check_against_measurements": {"summary": "Barriers for holes were compared with 18 photoemission values from three groups, mostly of simple oxides on GaN. A change of insulator within one group's values was 0.63 eV off, against 1.03 eV for predicting no change, but among the metal oxides alone it was hardly better than predicting no change. Barriers for electrons failed the same check (1.6 eV off, no better than no change), and oxynitrides, the interface's own dipole and the other properties are unchecked.", "properties": {"barrier for holes": {"bar": "missed, with an error in a change of 0.63 eV, where 0.5 was allowed and predicting no change gives 1.03", "least_change_taken_as_resolved": "0.65 eV"}}, "failed": {"barrier for electrons": "an error in a change of 1.63 eV, against a bar of 0.50 and 1.60 for predicting no change"}}, "caveats": ["The learned potential treated Tm as Lu. DFT has Tm with its 4f shell in the core, so the edges leave out any 4f levels.", "The hybrid's gaps of these glasses can miss those of real films by about 2 eV either way. Silica's is 9.9 eV against a measured 8.9 (Afanas'ev and Stesmans, 2000), and MgO's barriers on GaN are 2.3 eV for holes and 0.1 for electrons, against a measured 1.2 and 2.8 (Supardan and colleagues, 2019)."], "caution": "Some of these results are doubtful; see the notes after them.", "quench_ps": 14.1, "barriers_ev": {"electrons": 1.955, "holes": 0.181}, "r2scan_gap_at_one_k_point_ev": 1.25, "largest_force_left_ev_angstrom": 0.181, "structure_from_learned_potential": {"lattice_angstrom": [[9.567, 5.524, 0.0], [-9.567, 5.524, 0.0], [0.0, 0.0, 48.28]], "sites_fractional": [["Ga", 0.0026, 0.5005, 0.5698], ["Ga", 0.1652, 0.8332, 0.5831], ["Ga", 0.9978, 0.0032, 0.5837], ["Ga", 0.1722, 0.3342, 0.58], ["Ga", 0.3283, 0.6626, 0.578], ["Ga", 0.3345, 0.1689, 0.5847], ["Ga", 0.5027, 0.5052, 0.5838], ["Ga", 0.6591, 0.8385, 0.5814], ["Ga", 0.4985, 0.0029, 0.5796], ["Ga", 0.6701, 0.3357, 0.5829], ["Ga", 0.8325, 0.6725, 0.5825], ["Ga", 0.839, 0.1717, 0.5791], ["N", 0.1654, 0.6715, 0.5657], ["N", 0.3296, 0.001, 0.5686], ["N", 0.166, 0.1634, 0.5686], ["N", 0.3373, 0.5002, 0.5669], ["N", 0.4937, 0.8335, 0.5668], ["N", 0.5034, 0.3368, 0.5699], ["N", 0.6667, 0.6714, 0.5688], ["N", 0.8329, 0.0012, 0.568], ["N", 0.6691, 0.1704, 0.5677], ["N", 0.8346, 0.5043, 0.5684], ["N", 0.0005, 0.8372, 0.5694], ["N", 0.0063, 0.3356, 0.5655], ["Ga", 0.1695, 0.6708, 0.5254], ["Ga", 0.3323, 0.0007, 0.5281], ["Ga", 0.1667, 0.1648, 0.5281], ["Ga", 0.3346, 0.4995, 0.527], ["Ga", 0.5003, 0.834, 0.5268], ["Ga", 0.4994, 0.3335, 0.5287], ["Ga", 0.6658, 0.6669, 0.5281], ["Ga", 0.8338, 0.9991, 0.5276], ["Ga", 0.6666, 0.1673, 0.5273], ["Ga", 0.8297, 0.5005, 0.5265], ["Ga", 0.0004, 0.8345, 0.5284], ["Ga", 0.001, 0.3307, 0.5253], ["N", 0.0, 0.5, 0.5141], ["N", 0.1667, 0.8333, 0.5141], ["N", 0.0, 0.0, 0.5141], ["N", 0.1667, 0.3333, 0.5141], ["N", 0.3333, 0.6667, 0.5141], ["N", 0.3333, 0.1667, 0.5141], ["N", 0.5, 0.5, 0.5141], ["N", 0.6667, 0.8333, 0.5141], ["N", 0.5, 0.0, 0.5141], ["N", 0.6667, 0.3333, 0.5141], ["N", 0.8333, 0.6667, 0.5141], ["N", 0.8333, 0.1667, 0.5141], ["Ga", 0.0, 0.5, 0.4736], ["Ga", 0.1667, 0.8333, 0.4736], ["Ga", 0.0, 0.0, 0.4736], ["Ga", 0.1667, 0.3333, 0.4736], ["Ga", 0.3333, 0.6667, 0.4736], ["Ga", 0.3333, 0.1667, 0.4736], ["Ga", 0.5, 0.5, 0.4736], ["Ga", 0.6667, 0.8333, 0.4736], ["Ga", 0.5, 0.0, 0.4736], ["Ga", 0.6667, 0.3333, 0.4736], ["Ga", 0.8333, 0.6667, 0.4736], ["Ga", 0.8333, 0.1667, 0.4736], ["N", 0.1667, 0.6667, 0.4603], ["N", 0.3333, 1.0, 0.4603], ["N", 0.1667, 0.1667, 0.4603], ["N", 0.3333, 0.5, 0.4603], ["N", 0.5, 0.8333, 0.4603], ["N", 0.5, 0.3333, 0.4603], ["N", 0.6667, 0.6667, 0.4603], ["N", 0.8333, 1.0, 0.4603], ["N", 0.6667, 0.1667, 0.4603], ["N", 0.8333, 0.5, 0.4603], ["N", 0.0, 0.8333, 0.4603], ["N", 1.0, 0.3333, 0.4603], ["Ga", 0.1667, 0.6667, 0.4198], ["Ga", 0.3333, 1.0, 0.4198], ["Ga", 0.1667, 0.1667, 0.4198], ["Ga", 0.3333, 0.5, 0.4198], ["Ga", 0.5, 0.8333, 0.4198], ["Ga", 0.5, 0.3333, 0.4198], ["Ga", 0.6667, 0.6667, 0.4198], ["Ga", 0.8333, 1.0, 0.4198], ["Ga", 0.6667, 0.1667, 0.4198], ["Ga", 0.8333, 0.5, 0.4198], ["Ga", 0.0, 0.8333, 0.4198], ["Ga", 1.0, 0.3333, 0.4198], ["N", 0.0, 0.5, 0.4065], ["N", 0.1667, 0.8333, 0.4065], ["N", 0.0, 0.0, 0.4065], ["N", 0.1667, 0.3333, 0.4065], ["N", 0.3333, 0.6667, 0.4065], ["N", 0.3333, 0.1667, 0.4065], ["N", 0.5, 0.5, 0.4065], ["N", 0.6667, 0.8333, 0.4065], ["N", 0.5, 0.0, 0.4065], ["N", 0.6667, 0.3333, 0.4065], ["N", 0.8333, 0.6667, 0.4065], ["N", 0.8333, 0.1667, 0.4065], ["Ga", 0.0, 0.5, 0.366], ["Ga", 0.1667, 0.8333, 0.366], ["Ga", 0.0, 0.0, 0.366], ["Ga", 0.1667, 0.3333, 0.366], ["Ga", 0.3333, 0.6667, 0.366], ["Ga", 0.3333, 0.1667, 0.366], ["Ga", 0.5, 0.5, 0.366], ["Ga", 0.6667, 0.8333, 0.366], ["Ga", 0.5, 0.0, 0.366], ["Ga", 0.6667, 0.3333, 0.366], ["Ga", 0.8333, 0.6667, 0.366], ["Ga", 0.8333, 0.1667, 0.366], ["N", 0.1667, 0.6667, 0.3527], ["N", 0.3333, 1.0, 0.3527], ["N", 0.1667, 0.1667, 0.3527], ["N", 0.3333, 0.5, 0.3527], ["N", 0.5, 0.8333, 0.3527], ["N", 0.5, 0.3333, 0.3527], ["N", 0.6667, 0.6667, 0.3527], ["N", 0.8333, 1.0, 0.3527], ["N", 0.6667, 0.1667, 0.3527], ["N", 0.8333, 0.5, 0.3527], ["N", 0.0, 0.8333, 0.3527], ["N", 1.0, 0.3333, 0.3527], ["H", 0.3333, 1.0, 0.3316], ["H", 0.1667, 0.1667, 0.3316], ["H", 0.3333, 0.5, 0.3316], ["H", 0.5, 0.8333, 0.3316], ["H", 0.6667, 0.6667, 0.3316], ["H", 0.6667, 0.1667, 0.3316], ["H", 0.8333, 0.5, 0.3316], ["H", 0.0, 0.8333, 0.3316], ["H", 1.0, 0.3333, 0.3316], ["Ga", 0.0001, 0.4988, 0.9987], ["Ga", 0.1646, 0.8291, 0.998], ["Ga", 0.9972, 0.9979, 0.0082], ["Ga", 0.166, 0.3337, 0.9985], ["Ga", 0.3345, 0.6642, 0.9965], ["Ga", 0.3325, 0.1629, 0.007], ["Ga", 0.4976, 0.5027, 0.9983], ["Ga", 0.6653, 0.836, 0.0015], ["Ga", 0.4973, 0.9981, 0.9971], ["Ga", 0.6665, 0.331, 0.0073], ["Ga", 0.8267, 0.6666, 0.9979], ["Ga", 0.8314, 0.1692, 0.0024], ["N", 0.1667, 0.6655, 0.0123], ["N", 0.3302, 0.9956, 0.0129], ["N", 0.1667, 0.166, 0.0138], ["N", 0.3307, 0.4971, 0.0128], ["N", 0.4958, 0.8329, 0.0128], ["N", 0.4984, 0.3329, 0.013], ["N", 0.6642, 0.667, 0.0136], ["N", 0.8338, 0.003, 0.0151], ["N", 0.6608, 0.1628, 0.015], ["N", 0.8322, 0.5018, 0.0125], ["N", 0.9976, 0.8302, 0.0131], ["N", 0.0012, 0.3341, 0.0139], ["Ga", 0.1679, 0.6661, 0.0527], ["Ga", 0.3333, 0.9968, 0.054], ["Ga", 0.1669, 0.1689, 0.0555], ["Ga", 0.3332, 0.5009, 0.053], ["Ga", 0.4981, 0.8323, 0.0531], ["Ga", 0.5002, 0.3357, 0.0551], ["Ga", 0.6665, 0.6667, 0.0535], ["Ga", 0.8312, 0.9999, 0.0555], ["Ga", 0.6652, 0.1641, 0.055], ["Ga", 0.8361, 0.5025, 0.054], ["Ga", 0.0001, 0.8304, 0.0542], ["Ga", 0.001, 0.3345, 0.0537], ["N", 0.0, 0.5, 0.0671], ["N", 0.1667, 0.8333, 0.0671], ["N", 0.0, 0.0, 0.0671], ["N", 0.1667, 0.3333, 0.0671], ["N", 0.3333, 0.6667, 0.0671], ["N", 0.3333, 0.1667, 0.0671], ["N", 0.5, 0.5, 0.0671], ["N", 0.6667, 0.8333, 0.0671], ["N", 0.5, 0.0, 0.0671], ["N", 0.6667, 0.3333, 0.0671], ["N", 0.8333, 0.6667, 0.0671], ["N", 0.8333, 0.1667, 0.0671], ["Ga", 0.0, 0.5, 0.1076], ["Ga", 0.1667, 0.8333, 0.1076], ["Ga", 0.0, 0.0, 0.1076], ["Ga", 0.1667, 0.3333, 0.1076], ["Ga", 0.3333, 0.6667, 0.1076], ["Ga", 0.3333, 0.1667, 0.1076], ["Ga", 0.5, 0.5, 0.1076], ["Ga", 0.6667, 0.8333, 0.1076], ["Ga", 0.5, 0.0, 0.1076], ["Ga", 0.6667, 0.3333, 0.1076], ["Ga", 0.8333, 0.6667, 0.1076], ["Ga", 0.8333, 0.1667, 0.1076], ["N", 0.1667, 0.6667, 0.1208], ["N", 0.3333, 1.0, 0.1208], ["N", 0.1667, 0.1667, 0.1208], ["N", 0.3333, 0.5, 0.1208], ["N", 0.5, 0.8333, 0.1208], ["N", 0.5, 0.3333, 0.1208], ["N", 0.6667, 0.6667, 0.1208], ["N", 0.8333, 1.0, 0.1208], ["N", 0.6667, 0.1667, 0.1208], ["N", 0.8333, 0.5, 0.1208], ["N", 0.0, 0.8333, 0.1208], ["N", 1.0, 0.3333, 0.1208], ["Ga", 0.1667, 0.6667, 0.1614], ["Ga", 0.3333, 1.0, 0.1614], ["Ga", 0.1667, 0.1667, 0.1614], ["Ga", 0.3333, 0.5, 0.1614], ["Ga", 0.5, 0.8333, 0.1614], ["Ga", 0.5, 0.3333, 0.1614], ["Ga", 0.6667, 0.6667, 0.1614], ["Ga", 0.8333, 1.0, 0.1614], ["Ga", 0.6667, 0.1667, 0.1614], ["Ga", 0.8333, 0.5, 0.1614], ["Ga", 0.0, 0.8333, 0.1614], ["Ga", 1.0, 0.3333, 0.1614], ["N", 0.0, 0.5, 0.1746], ["N", 0.1667, 0.8333, 0.1746], ["N", 0.0, 0.0, 0.1746], ["N", 0.1667, 0.3333, 0.1746], ["N", 0.3333, 0.6667, 0.1746], ["N", 0.3333, 0.1667, 0.1746], ["N", 0.5, 0.5, 0.1746], ["N", 0.6667, 0.8333, 0.1746], ["N", 0.5, 0.0, 0.1746], ["N", 0.6667, 0.3333, 0.1746], ["N", 0.8333, 0.6667, 0.1746], ["N", 0.8333, 0.1667, 0.1746], ["Ga", 0.0, 0.5, 0.2152], ["Ga", 0.1667, 0.8333, 0.2152], ["Ga", 0.0, 0.0, 0.2152], ["Ga", 0.1667, 0.3333, 0.2152], ["Ga", 0.3333, 0.6667, 0.2152], ["Ga", 0.3333, 0.1667, 0.2152], ["Ga", 0.5, 0.5, 0.2152], ["Ga", 0.6667, 0.8333, 0.2152], ["Ga", 0.5, 0.0, 0.2152], ["Ga", 0.6667, 0.3333, 0.2152], ["Ga", 0.8333, 0.6667, 0.2152], ["Ga", 0.8333, 0.1667, 0.2152], ["N", 0.1667, 0.6667, 0.2284], ["N", 0.3333, 1.0, 0.2284], ["N", 0.1667, 0.1667, 0.2284], ["N", 0.3333, 0.5, 0.2284], ["N", 0.5, 0.8333, 0.2284], ["N", 0.5, 0.3333, 0.2284], ["N", 0.6667, 0.6667, 0.2284], ["N", 0.8333, 1.0, 0.2284], ["N", 0.6667, 0.1667, 0.2284], ["N", 0.8333, 0.5, 0.2284], ["N", 0.0, 0.8333, 0.2284], ["N", 1.0, 0.3333, 0.2284], ["H", 0.3333, 1.0, 0.2496], ["H", 0.1667, 0.1667, 0.2496], ["H", 0.3333, 0.5, 0.2496], ["H", 0.5, 0.8333, 0.2496], ["H", 0.6667, 0.6667, 0.2496], ["H", 0.6667, 0.1667, 0.2496], ["H", 0.8333, 0.5, 0.2496], ["H", 0.0, 0.8333, 0.2496], ["H", 1.0, 0.3333, 0.2496], ["O", 0.0958, 0.8308, 0.7241], ["O", 0.0835, 0.7706, 0.8367], ["Sr", 0.523, 0.6792, 0.7047], ["Tm", 0.6844, 0.1558, 0.6378], ["O", 0.2327, 0.7711, 0.7887], ["Sr", 0.0614, 0.2917, 0.7639], ["O", 0.1479, 0.2949, 0.9617], ["Tm", 0.3269, 0.6663, 0.7631], ["O", 0.2904, 0.0992, 0.8327], ["O", 0.9172, 0.9667, 0.735], ["Tm", 0.0168, 0.2087, 0.6445], ["Tm", 0.8482, 0.0421, 0.7017], ["O", 0.3655, 0.0925, 0.7261], ["O", 0.7059, 0.3458, 0.621], ["O", 0.0993, 0.4574, 0.9108], ["O", 0.9799, 0.0669, 0.8499], ["O", 0.389, 0.6962, 0.6681], ["O", 0.5002, 0.5193, 0.6219], ["O", 0.8719, 0.2121, 0.6159], ["Tm", 0.9872, 0.0339, 0.8048], ["O", 0.5265, 0.7473, 0.7784], ["O", 0.7654, 0.7995, 0.8565], ["O", 0.2346, 0.3195, 0.8745], ["O", 0.2695, 0.5376, 0.7274], ["O", 0.9946, 0.485, 0.9612], ["Sr", 0.8604, 0.6966, 0.7105], ["O", 0.0001, 0.6662, 0.9148], ["Sr", 0.1813, 0.6665, 0.698], ["Tm", 0.7352, 0.8716, 0.7597], ["Tm", 0.3203, 0.1931, 0.7909], ["O", 0.1407, 0.0116, 0.7745], ["O", 0.8214, 0.6833, 0.9607], ["O", 0.0834, 0.1209, 0.6858], ["Sr", 0.3172, 0.4186, 0.9232], ["O", 0.6102, 0.8527, 0.9081], ["O", 0.6427, 0.8539, 0.6188], ["O", 0.4202, 0.0565, 0.786], ["Tm", 0.446, 0.8044, 0.8795], ["Tm", 0.1258, 0.0418, 0.7259], ["Tm", 0.6672, 0.0131, 0.9394], ["O", 0.3595, 0.8264, 0.7329], ["Tm", 0.2553, 0.9106, 0.7562], ["Tm", 0.8544, 0.9468, 0.889], ["O", 0.1371, 0.4086, 0.6671], ["Sr", 0.2785, 0.4644, 0.8301], ["Sr", 0.7633, 0.508, 0.9192], ["O", 0.8268, 0.1609, 0.669], ["O", 0.6812, 0.6629, 0.7427], ["Tm", 0.6332, 0.6939, 0.9386], ["Tm", 0.6113, 0.5946, 0.8674], ["Sr", 0.6532, 0.1469, 0.7657], ["Tm", 0.669, 0.5587, 0.7813], ["Tm", 0.3186, 0.9307, 0.8221], ["Tm", 0.1708, 0.6553, 0.9358], ["Tm", 0.0045, 0.8346, 0.9326], ["Tm", 0.7827, 0.8167, 0.6383], ["Sr", 0.1748, 0.9947, 0.6494], ["O", 0.2545, 0.7523, 0.895], ["Tm", 0.2035, 0.3527, 0.7036], ["O", 0.2811, 0.6371, 0.6147], ["Sr", 0.5215, 0.3481, 0.6489], ["O", 0.4257, 0.4153, 0.6928], ["O", 0.6571, 0.9834, 0.7252], ["O", 0.6885, 0.8695, 0.9646], ["Tm", 0.3617, 0.8256, 0.6379], ["O", 0.3347, 0.6503, 0.959], ["O", 0.3393, 0.171, 0.6223], ["O", 0.8099, 0.7723, 0.9131], ["O", 0.5552, 0.5196, 0.9077], ["O", 0.9518, 0.265, 0.7198], ["O", 0.8226, 0.8169, 0.7964], ["Sr", 0.9473, 0.5494, 0.6346], ["O", 0.6015, 0.192, 0.6763], ["O", 0.6154, 0.5635, 0.8233], ["O", 0.1655, 0.5042, 0.7878], ["O", 0.8327, 0.6723, 0.621], ["O", 0.4997, 0.3625, 0.7713], ["O", 0.6737, 0.3136, 0.7306], ["O", 0.8321, 0.0719, 0.786], ["O", 0.1667, 0.243, 0.8045], ["O", 0.9755, 0.9995, 0.6235], ["O", 0.5031, 0.0088, 0.6177], ["Tm", 0.1773, 0.118, 0.8658], ["O", 0.1624, 0.8049, 0.6212], ["Tm", 0.0552, 0.6457, 0.8733], ["Tm", 0.9861, 0.3026, 0.9411], ["O", 0.7703, 0.8266, 0.6814], ["O", 0.8561, 0.5636, 0.7963], ["O", 0.5073, 0.0202, 0.9606], ["O", 0.5074, 0.5, 0.9616], ["O", 0.0691, 0.9964, 0.9015], ["Tm", 0.4724, 0.008, 0.7032], ["Sr", 0.621, 0.8314, 0.8226], ["Sr", 0.0023, 0.2963, 0.8713], ["O", 0.8203, 0.5716, 0.8679], ["O", 0.8119, 0.1756, 0.9658], ["O", 0.8596, 0.1356, 0.9102], ["O", 0.1788, 0.3335, 0.6173], ["O", 0.2438, 0.2545, 0.7396], ["Tm", 0.8106, 0.3186, 0.6988], ["O", 0.3142, 0.9049, 0.6739], ["Tm", 0.4741, 0.3157, 0.7281], ["O", 0.1526, 0.8244, 0.9608], ["Tm", 0.0566, 0.5936, 0.8065], ["Tm", 0.8547, 0.697, 0.8305], ["Tm", 0.323, 0.5162, 0.6408], ["O", 0.4548, 0.6483, 0.8582], ["O", 0.4763, 0.9228, 0.844], ["O", 0.913, 0.5276, 0.684], ["O", 0.0734, 0.5057, 0.8447]]}, "structure_after_r2scan": {"lattice_angstrom": [[9.567, 5.524, 0.0], [-9.567, 5.524, 0.0], [0.0, 0.0, 48.28]], "sites_fractional": [["Ga", 0.004, 0.4999, 0.5704], ["Ga", 0.1674, 0.832, 0.5833], ["Ga", 0.9987, 0.0002, 0.5836], ["Ga", 0.1741, 0.3331, 0.58], ["Ga", 0.3297, 0.6605, 0.5784], ["Ga", 0.3342, 0.1673, 0.5846], ["Ga", 0.5057, 0.5048, 0.584], ["Ga", 0.661, 0.84, 0.5814], ["Ga", 0.4987, 0.0016, 0.5795], ["Ga", 0.671, 0.3331, 0.5829], ["Ga", 0.8354, 0.6695, 0.5824], ["Ga", 0.8418, 0.1716, 0.5792], ["N", 0.1674, 0.6702, 0.5658], ["N", 0.3305, 0.0002, 0.5683], ["N", 0.1662, 0.1618, 0.5683], ["N", 0.3399, 0.4993, 0.5669], ["N", 0.4944, 0.8322, 0.5668], ["N", 0.5045, 0.3357, 0.5698], ["N", 0.6698, 0.6724, 0.569], ["N", 0.835, 0.0011, 0.5678], ["N", 0.6707, 0.1684, 0.5676], ["N", 0.8351, 0.5017, 0.5679], ["N", 0.0025, 0.8353, 0.5692], ["N", 0.0086, 0.3358, 0.5654], ["Ga", 0.1696, 0.6707, 0.5258], ["Ga", 0.3323, 0.0007, 0.5282], ["Ga", 0.1667, 0.1645, 0.5282], ["Ga", 0.335, 0.4994, 0.5273], ["Ga", 0.5002, 0.8338, 0.527], ["Ga", 0.4995, 0.3334, 0.529], ["Ga", 0.6662, 0.6671, 0.5285], ["Ga", 0.8341, 0.9992, 0.5277], ["Ga", 0.6668, 0.1671, 0.5275], ["Ga", 0.8299, 0.5003, 0.5268], ["Ga", 0.0008, 0.8344, 0.5286], ["Ga", 0.0013, 0.331, 0.5255], ["N", 0.0, 0.5, 0.5141], ["N", 0.1667, 0.8333, 0.5141], ["N", 0.0, 0.0, 0.5141], ["N", 0.1667, 0.3333, 0.5141], ["N", 0.3333, 0.6667, 0.5141], ["N", 0.3333, 0.1667, 0.5141], ["N", 0.5, 0.5, 0.5141], ["N", 0.6667, 0.8333, 0.5141], ["N", 0.5, 0.0, 0.5141], ["N", 0.6667, 0.3333, 0.5141], ["N", 0.8333, 0.6667, 0.5141], ["N", 0.8333, 0.1667, 0.5141], ["Ga", 0.0, 0.5, 0.4736], ["Ga", 0.1667, 0.8333, 0.4736], ["Ga", 0.0, 0.0, 0.4736], ["Ga", 0.1667, 0.3333, 0.4736], ["Ga", 0.3333, 0.6667, 0.4736], ["Ga", 0.3333, 0.1667, 0.4736], ["Ga", 0.5, 0.5, 0.4736], ["Ga", 0.6667, 0.8333, 0.4736], ["Ga", 0.5, 0.0, 0.4736], ["Ga", 0.6667, 0.3333, 0.4736], ["Ga", 0.8333, 0.6667, 0.4736], ["Ga", 0.8333, 0.1667, 0.4736], ["N", 0.1667, 0.6667, 0.4603], ["N", 0.3333, 1.0, 0.4603], ["N", 0.1667, 0.1667, 0.4603], ["N", 0.3333, 0.5, 0.4603], ["N", 0.5, 0.8333, 0.4603], ["N", 0.5, 0.3333, 0.4603], ["N", 0.6667, 0.6667, 0.4603], ["N", 0.8333, 1.0, 0.4603], ["N", 0.6667, 0.1667, 0.4603], ["N", 0.8333, 0.5, 0.4603], ["N", 0.0, 0.8333, 0.4603], ["N", 1.0, 0.3333, 0.4603], ["Ga", 0.1667, 0.6667, 0.4198], ["Ga", 0.3333, 1.0, 0.4198], ["Ga", 0.1667, 0.1667, 0.4198], ["Ga", 0.3333, 0.5, 0.4198], ["Ga", 0.5, 0.8333, 0.4198], ["Ga", 0.5, 0.3333, 0.4198], ["Ga", 0.6667, 0.6667, 0.4198], ["Ga", 0.8333, 1.0, 0.4198], ["Ga", 0.6667, 0.1667, 0.4198], ["Ga", 0.8333, 0.5, 0.4198], ["Ga", 0.0, 0.8333, 0.4198], ["Ga", 1.0, 0.3333, 0.4198], ["N", 0.0, 0.5, 0.4065], ["N", 0.1667, 0.8333, 0.4065], ["N", 0.0, 0.0, 0.4065], ["N", 0.1667, 0.3333, 0.4065], ["N", 0.3333, 0.6667, 0.4065], ["N", 0.3333, 0.1667, 0.4065], ["N", 0.5, 0.5, 0.4065], ["N", 0.6667, 0.8333, 0.4065], ["N", 0.5, 0.0, 0.4065], ["N", 0.6667, 0.3333, 0.4065], ["N", 0.8333, 0.6667, 0.4065], ["N", 0.8333, 0.1667, 0.4065], ["Ga", 0.0, 0.5, 0.366], ["Ga", 0.1667, 0.8333, 0.366], ["Ga", 0.0, 0.0, 0.366], ["Ga", 0.1667, 0.3333, 0.366], ["Ga", 0.3333, 0.6667, 0.366], ["Ga", 0.3333, 0.1667, 0.366], ["Ga", 0.5, 0.5, 0.366], ["Ga", 0.6667, 0.8333, 0.366], ["Ga", 0.5, 0.0, 0.366], ["Ga", 0.6667, 0.3333, 0.366], ["Ga", 0.8333, 0.6667, 0.366], ["Ga", 0.8333, 0.1667, 0.366], ["N", 0.1667, 0.6667, 0.3527], ["N", 0.3333, 1.0, 0.3527], ["N", 0.1667, 0.1667, 0.3527], ["N", 0.3333, 0.5, 0.3527], ["N", 0.5, 0.8333, 0.3527], ["N", 0.5, 0.3333, 0.3527], ["N", 0.6667, 0.6667, 0.3527], ["N", 0.8333, 1.0, 0.3527], ["N", 0.6667, 0.1667, 0.3527], ["N", 0.8333, 0.5, 0.3527], ["N", 0.0, 0.8333, 0.3527], ["N", 1.0, 0.3333, 0.3527], ["H", 0.3333, 1.0, 0.3316], ["H", 0.1667, 0.1667, 0.3316], ["H", 0.3333, 0.5, 0.3316], ["H", 0.5, 0.8333, 0.3316], ["H", 0.6667, 0.6667, 0.3316], ["H", 0.6667, 0.1667, 0.3316], ["H", 0.8333, 0.5, 0.3316], ["H", 0.0, 0.8333, 0.3316], ["H", 1.0, 0.3333, 0.3316], ["Ga", 0.0002, 0.497, 0.9981], ["Ga", 0.165, 0.8297, 0.9987], ["Ga", 0.9966, 0.9983, 0.0074], ["Ga", 0.1655, 0.3351, 0.9966], ["Ga", 0.3353, 0.6644, 0.9973], ["Ga", 0.3332, 0.1634, 0.0064], ["Ga", 0.4957, 0.5008, 0.9991], ["Ga", 0.6651, 0.8336, 0.0012], ["Ga", 0.4975, 0.9974, 0.9968], ["Ga", 0.6668, 0.331, 0.0067], ["Ga", 0.8269, 0.6649, 0.9983], ["Ga", 0.8317, 0.1687, 0.0011], ["N", 0.1656, 0.6646, 0.0125], ["N", 0.3315, 0.9965, 0.0131], ["N", 0.1669, 0.1673, 0.0129], ["N", 0.3284, 0.4955, 0.013], ["N", 0.4977, 0.8335, 0.0131], ["N", 0.4989, 0.3321, 0.0137], ["N", 0.664, 0.6654, 0.0139], ["N", 0.8332, 0.0026, 0.0147], ["N", 0.662, 0.1631, 0.0144], ["N", 0.8333, 0.5005, 0.0127], ["N", 0.9974, 0.8309, 0.0132], ["N", 0.0009, 0.3326, 0.0133], ["Ga", 0.1673, 0.6656, 0.0526], ["Ga", 0.3336, 0.9971, 0.0539], ["Ga", 0.1668, 0.1693, 0.0547], ["Ga", 0.3322, 0.5002, 0.0528], ["Ga", 0.4984, 0.8325, 0.053], ["Ga", 0.5003, 0.3354, 0.055], ["Ga", 0.6664, 0.6667, 0.0535], ["Ga", 0.8311, 0.0001, 0.0549], ["Ga", 0.6655, 0.1641, 0.0544], ["Ga", 0.8361, 0.5022, 0.0538], ["Ga", 0.9999, 0.8308, 0.054], ["Ga", 0.0011, 0.3343, 0.0531], ["N", 0.0, 0.5, 0.0671], ["N", 0.1667, 0.8333, 0.0671], ["N", 0.0, 0.0, 0.0671], ["N", 0.1667, 0.3333, 0.0671], ["N", 0.3333, 0.6667, 0.0671], ["N", 0.3333, 0.1667, 0.0671], ["N", 0.5, 0.5, 0.0671], ["N", 0.6667, 0.8333, 0.0671], ["N", 0.5, 0.0, 0.0671], ["N", 0.6667, 0.3333, 0.0671], ["N", 0.8333, 0.6667, 0.0671], ["N", 0.8333, 0.1667, 0.0671], ["Ga", 0.0, 0.5, 0.1076], ["Ga", 0.1667, 0.8333, 0.1076], ["Ga", 0.0, 0.0, 0.1076], ["Ga", 0.1667, 0.3333, 0.1076], ["Ga", 0.3333, 0.6667, 0.1076], ["Ga", 0.3333, 0.1667, 0.1076], ["Ga", 0.5, 0.5, 0.1076], ["Ga", 0.6667, 0.8333, 0.1076], ["Ga", 0.5, 0.0, 0.1076], ["Ga", 0.6667, 0.3333, 0.1076], ["Ga", 0.8333, 0.6667, 0.1076], ["Ga", 0.8333, 0.1667, 0.1076], ["N", 0.1667, 0.6667, 0.1208], ["N", 0.3333, 1.0, 0.1208], ["N", 0.1667, 0.1667, 0.1208], ["N", 0.3333, 0.5, 0.1208], ["N", 0.5, 0.8333, 0.1208], ["N", 0.5, 0.3333, 0.1208], ["N", 0.6667, 0.6667, 0.1208], ["N", 0.8333, 1.0, 0.1208], ["N", 0.6667, 0.1667, 0.1208], ["N", 0.8333, 0.5, 0.1208], ["N", 0.0, 0.8333, 0.1208], ["N", 1.0, 0.3333, 0.1208], ["Ga", 0.1667, 0.6667, 0.1614], ["Ga", 0.3333, 1.0, 0.1614], ["Ga", 0.1667, 0.1667, 0.1614], ["Ga", 0.3333, 0.5, 0.1614], ["Ga", 0.5, 0.8333, 0.1614], ["Ga", 0.5, 0.3333, 0.1614], ["Ga", 0.6667, 0.6667, 0.1614], ["Ga", 0.8333, 1.0, 0.1614], ["Ga", 0.6667, 0.1667, 0.1614], ["Ga", 0.8333, 0.5, 0.1614], ["Ga", 0.0, 0.8333, 0.1614], ["Ga", 1.0, 0.3333, 0.1614], ["N", 0.0, 0.5, 0.1746], ["N", 0.1667, 0.8333, 0.1746], ["N", 0.0, 0.0, 0.1746], ["N", 0.1667, 0.3333, 0.1746], ["N", 0.3333, 0.6667, 0.1746], ["N", 0.3333, 0.1667, 0.1746], ["N", 0.5, 0.5, 0.1746], ["N", 0.6667, 0.8333, 0.1746], ["N", 0.5, 0.0, 0.1746], ["N", 0.6667, 0.3333, 0.1746], ["N", 0.8333, 0.6667, 0.1746], ["N", 0.8333, 0.1667, 0.1746], ["Ga", 0.0, 0.5, 0.2152], ["Ga", 0.1667, 0.8333, 0.2152], ["Ga", 0.0, 0.0, 0.2152], ["Ga", 0.1667, 0.3333, 0.2152], ["Ga", 0.3333, 0.6667, 0.2152], ["Ga", 0.3333, 0.1667, 0.2152], ["Ga", 0.5, 0.5, 0.2152], ["Ga", 0.6667, 0.8333, 0.2152], ["Ga", 0.5, 0.0, 0.2152], ["Ga", 0.6667, 0.3333, 0.2152], ["Ga", 0.8333, 0.6667, 0.2152], ["Ga", 0.8333, 0.1667, 0.2152], ["N", 0.1667, 0.6667, 0.2284], ["N", 0.3333, 1.0, 0.2284], ["N", 0.1667, 0.1667, 0.2284], ["N", 0.3333, 0.5, 0.2284], ["N", 0.5, 0.8333, 0.2284], ["N", 0.5, 0.3333, 0.2284], ["N", 0.6667, 0.6667, 0.2284], ["N", 0.8333, 1.0, 0.2284], ["N", 0.6667, 0.1667, 0.2284], ["N", 0.8333, 0.5, 0.2284], ["N", 0.0, 0.8333, 0.2284], ["N", 1.0, 0.3333, 0.2284], ["H", 0.3333, 1.0, 0.2496], ["H", 0.1667, 0.1667, 0.2496], ["H", 0.3333, 0.5, 0.2496], ["H", 0.5, 0.8333, 0.2496], ["H", 0.6667, 0.6667, 0.2496], ["H", 0.6667, 0.1667, 0.2496], ["H", 0.8333, 0.5, 0.2496], ["H", 0.0, 0.8333, 0.2496], ["H", 1.0, 0.3333, 0.2496], ["O", 0.1042, 0.8193, 0.7242], ["O", 0.0866, 0.7405, 0.8372], ["Sr", 0.5235, 0.6671, 0.705], ["Tm", 0.6867, 0.1459, 0.6375], ["O", 0.2364, 0.7536, 0.7892], ["Sr", 0.0682, 0.2724, 0.7652], ["O", 0.1439, 0.3006, 0.9595], ["Tm", 0.3329, 0.6528, 0.7635], ["O", 0.2899, 0.0792, 0.8369], ["O", 0.9162, 0.936, 0.7332], ["Tm", 0.0195, 0.199, 0.6443], ["Tm", 0.8515, 0.0253, 0.7013], ["O", 0.3612, 0.0813, 0.7268], ["O", 0.7067, 0.3384, 0.6204], ["O", 0.9707, 0.421, 0.9042], ["O", 0.9601, 0.0472, 0.85], ["O", 0.3936, 0.6894, 0.6681], ["O", 0.5114, 0.5213, 0.622], ["O", 0.879, 0.214, 0.6157], ["Tm", 0.9828, 0.0131, 0.8052], ["O", 0.5322, 0.7146, 0.7782], ["O", 0.7668, 0.7759, 0.8564], ["O", 0.1958, 0.3056, 0.8782], ["O", 0.2724, 0.5324, 0.7265], ["O", 0.994, 0.4816, 0.9606], ["Sr", 0.8667, 0.6919, 0.7106], ["O", 0.0268, 0.6952, 0.9136], ["Sr", 0.1904, 0.6688, 0.6991], ["Tm", 0.7378, 0.8533, 0.7591], ["Tm", 0.3261, 0.1774, 0.7948], ["O", 0.1447, 0.006, 0.7753], ["O", 0.8229, 0.6734, 0.9612], ["O", 0.0837, 0.1081, 0.6852], ["Sr", 0.3257, 0.3955, 0.9222], ["O", 0.6098, 0.8267, 0.9095], ["O", 0.6472, 0.8625, 0.6186], ["O", 0.4178, 0.039, 0.789], ["Tm", 0.4414, 0.7641, 0.8812], ["Tm", 0.1316, 0.0308, 0.7258], ["Tm", 0.6607, 0.9941, 0.9392], ["O", 0.3727, 0.8252, 0.7344], ["Tm", 0.2573, 0.8986, 0.7577], ["Tm", 0.8406, 0.9249, 0.8887], ["O", 0.1347, 0.3991, 0.6665], ["Sr", 0.2663, 0.444, 0.8329], ["Sr", 0.7951, 0.4964, 0.9195], ["O", 0.8291, 0.1478, 0.6691], ["O", 0.6796, 0.6379, 0.7413], ["Tm", 0.6377, 0.6724, 0.9387], ["Tm", 0.6256, 0.5678, 0.8694], ["Sr", 0.6492, 0.12, 0.7678], ["Tm", 0.6665, 0.5437, 0.7818], ["Tm", 0.3118, 0.9052, 0.8246], ["Tm", 0.1679, 0.66, 0.9388], ["Tm", 0.0023, 0.84, 0.9334], ["Tm", 0.7764, 0.8024, 0.6375], ["Sr", 0.1785, 0.9878, 0.6503], ["O", 0.2461, 0.671, 0.898], ["Tm", 0.1969, 0.3423, 0.7037], ["O", 0.2869, 0.6318, 0.615], ["Sr", 0.5226, 0.3374, 0.6494], ["O", 0.4227, 0.4047, 0.6916], ["O", 0.6652, 0.9652, 0.7261], ["O", 0.6913, 0.8561, 0.9645], ["Tm", 0.3672, 0.8219, 0.6385], ["O", 0.3344, 0.6546, 0.9603], ["O", 0.3365, 0.1662, 0.622], ["O", 0.809, 0.7502, 0.912], ["O", 0.5635, 0.4866, 0.9101], ["O", 0.9624, 0.2508, 0.7199], ["O", 0.8223, 0.7949, 0.7964], ["Sr", 0.9482, 0.5369, 0.6361], ["O", 0.6087, 0.1876, 0.6751], ["O", 0.6213, 0.5418, 0.8247], ["O", 0.1729, 0.4862, 0.7877], ["O", 0.8396, 0.6653, 0.6204], ["O", 0.4983, 0.3439, 0.7723], ["O", 0.6547, 0.2606, 0.7297], ["O", 0.8367, 0.0552, 0.785], ["O", 0.1666, 0.2217, 0.8094], ["O", 0.9745, 0.9896, 0.6228], ["O", 0.4995, 0.0079, 0.6172], ["Tm", 0.1611, 0.1124, 0.8657], ["O", 0.168, 0.8016, 0.621], ["Tm", 0.0477, 0.6037, 0.8749], ["Tm", 0.9704, 0.2919, 0.9368], ["O", 0.7697, 0.812, 0.6805], ["O", 0.8562, 0.5446, 0.7957], ["O", 0.5048, 0.016, 0.9602], ["O", 0.4965, 0.4858, 0.9628], ["O", 0.0587, 0.9992, 0.9026], ["Tm", 0.4846, 0.0122, 0.7052], ["Sr", 0.6115, 0.7874, 0.8236], ["Sr", 0.9488, 0.259, 0.867], ["O", 0.8236, 0.5498, 0.8683], ["O", 0.8104, 0.1685, 0.9643], ["O", 0.8374, 0.1098, 0.9096], ["O", 0.1836, 0.328, 0.617], ["O", 0.2461, 0.2463, 0.7387], ["Tm", 0.8148, 0.3024, 0.6994], ["O", 0.3269, 0.907, 0.6747], ["Tm", 0.4699, 0.3049, 0.7291], ["O", 0.1555, 0.8293, 0.9616], ["Tm", 0.0573, 0.5722, 0.8058], ["Tm", 0.8613, 0.6777, 0.8306], ["Tm", 0.327, 0.5079, 0.6418], ["O", 0.4573, 0.6101, 0.8614], ["O", 0.4643, 0.88, 0.8454], ["O", 0.9122, 0.5145, 0.6851], ["O", 0.0647, 0.4734, 0.8429]]}, "definitions": "The barrier for holes is the channel's valence edge less the insulator's, and that for electrons is the insulator's conduction edge less the channel's. By our own rule, the glass's valence edge passes over one filled level for every 20 anions, which in oxides usually puts it 0.2 to 0.7 eV under the highest, and with nitrogen can put it further. Its conduction edge passes over up to as many empty levels that are spread over fewer than ten atoms.", "notes_on_the_results": {"known_limit": "Against 12 measured cases on GaN and SiC, ten of this method's conduction edges were within about 0.8 eV, as often high as low. MgO's was about 3 eV too low, and that of an oxide of Al and Ti 1.5 eV too high. So a change in the barrier for electrons between insulators was no better than predicting none. Where our DFT code holds a lanthanide's 4f shell in the core, it uses pslibrary's PAW files with an added f projector. That projector was set by agreement with VASP, so a repeat in VASP isn't wholly independent. "}, "run_times": ["r²SCAN and HSE06 on the channel's crystal in our DFT code (4 atoms): 11 s on 16 vCPUs (Intel Xeon).", "melt, quench and vibrations of the glass with PET-MAD, 6 runs (101 atoms): 1,858 to 2,205 s each on 4 vCPUs (AMD EPYC).", "r²SCAN relaxation of the glass in our DFT code, 6 runs (101 atoms): 130 to 742 s each on 16 vCPUs (AMD EPYC, Intel Xeon).", "levels of the glass in our DFT code, once with HSE06 and twice with dielectric-dependent PBE0, 6 runs (101 atoms): 236 to 403 s each on 16 vCPUs (AMD EPYC, Intel Xeon).", "melt and quench of the insulator on the channel with PET-MAD, 10 runs (278 atoms): 1,214 to 5,338 s each on 16 vCPUs (AMD EPYC, Intel Xeon).", "r²SCAN relaxation of the stack in our DFT code, 10 runs (368 atoms): 481 to 932 s each on 16 vCPUs (AMD EPYC, Intel Xeon)."]}